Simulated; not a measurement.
{"formula": "Mo3Se4S2", "space_group": "P3m1", "property": "spin–orbit splittings at the band edges", "method": {"name": "r²SCAN with spin–orbit coupling", "program": "dft", "known_error": "In our tests on 11 semiconductors with no atom heavier than tellurium, r²SCAN's split-off energies were typically 5% under the measured ones (in Carrier and Wei, arXiv:cond-mat/0403409), while its gaps are usually too narrow, and its spin splittings have had only one test against measurement (Sakano et al., arXiv:1205.3005)."}, "notes": ["The bands, and so the gap, were made self-consistent with spin–orbit coupling, with no atom moved."], "caution": "The crystal's structure or ground state is in some doubt; see the notes after the results.", "structure": {"cell": {"a": 3.258, "c": 19.924}, "sites": [["Mo", "1a", 0, 0, 0], ["Mo", "1a", 0, 0, 0.3496], ["Mo", "1b", "1/3", "2/3", 0.6691], ["Se", "1a", 0, 0, 0.5852], ["Se", "1a", 0, 0, 0.7532], ["Se", "1b", "1/3", "2/3", 0.084], ["Se", "1b", "1/3", "2/3", 0.916], ["S", "1b", "1/3", "2/3", 0.2729], ["S", "1b", "1/3", "2/3", 0.4265]], "relaxed_in": "r²SCAN+rVV10", "starting_structure": "a calculated one from the Alexandria database"}, "values": {"r²SCAN_gap_without_the_coupling_eV": 0.55, "r²SCAN_gap_with_the_coupling_eV": 0.53, "valence_top_at": "A", "conduction_bottom_at": "H", "valence_spin_splitting_meV": 0, "valence_spin_splitting_coefficient_α_eV_Å": "under 0.05", "conduction_spin_splitting_meV": 3}, "ground_state": {"method": "r²SCAN+rVV10", "program": "dft", "energy_above_hull_meV_per_atom": 20, "magnetic_order": "none"}, "notes_on_the_results": {"notes": ["Without the coupling, neither edge is a threefold level that lies clear of the other bands, so no split-off energy is given.", "Spins at the valence edge: the band's two branches lie within 1 meV of each other. Near A they have no splitting that is linear in k, or one with a coefficient under 0.05 eV Å. The fit gives about 0.024, which is too small to be resolved here.", "Spins at the conduction edge: the band's two branches lie 3.0 meV apart. The edge is a valley away from the k-points at which time reversal makes them meet, so it has no linear coefficient.", "The remaining notes are on the crystal's structure and ground state.", "The crystal lies 20 meV per atom above another structure of this formula, one from our own calculations in space group Cmcm.", "At its size, the gap in r²SCAN+rVV10 is typically 20 to 40% too narrow, by our tests, and can be under half the real one."]}, "run_times": {"this_property": ["r²SCAN single point, 2 runs (9 atoms): 12 s (98 k-points) and 15 s (288 k-points) on 4 vCPUs (AMD EPYC).", "r²SCAN single point with band energies, 3 runs (9 atoms, 144 k-points): from 11 s (bands at 9 k-points) to 27 s (bands at 105 k-points) on 4 vCPUs (AMD EPYC), summing to 55 s.", "r²SCAN+SOC single point with band energies (9 atoms, 144 k-points, with a search for the band edges over many further k-points): 76 s on 16 vCPUs (AMD EPYC).", "Together these used 26 vCPU-minutes."]}}